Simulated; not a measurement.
{"formula": "Ti2Ta4V", "space_group": "P-1", "property": "orbital make-up of the electronic states", "method": {"name": "r²SCAN, with Löwdin's projections of the states", "program": "our DFT code", "known_error": "In our tests on 61 crystals, our DFT code and VASP agreed within 0.05 eV on a centre and 1 point on a share nine times in ten, but another choice of orbitals often changes a share by 10 to 60% of itself, and typically moves a centre by 0.1 eV, or by 0.3 for an early metal's d and 0.7 for a metal's p."}, "notes": ["Our DFT code projects the states on free atoms' orbitals, made orthogonal by Löwdin's method, and our own script averages over energy, so counts and shares are approximate.", "A shell's centre is the mean energy of the middle 80% of its filled states, over all its element's atoms, and its marks are the means around their 10% and 90% points. Its count includes its share of the bonds, so a formally empty shell has one too.", "Energies are from the Fermi level, and states are counted down to −17 eV. A shell may have gaps between its marks, so its centre is a mean and needn't be a level. Weight in a distant band can pull a mark far out, and the centre too.", "Densities of states are of both spins, and are converged to about 5%, except beside narrow peaks and in dips. Those at the Fermi level are averaged over about 0.1 eV, so beside a steep edge they take in its tail.", "The rest of the states lies in shells that aren't named, such as most elements' outer s, or in no orbital, as between the atoms. Most metals' empty p shells aren't projected on, so their neighbours' counts and shares take in part of that weight.", "These states are calculated without spin–orbit coupling, which would split Ta 5d.", "The remaining notes are on the crystal's structure and ground state.", "r²SCAN can give a metal moments that are too large, or that the real one lacks, and can choose the wrong order."], "structure": {"cell": {"a": 2.86, "b": 7.057, "c": 7.057, "alpha": 118.52, "beta": 98.05, "gamma": 96.86}, "sites": [["Ti", "2i", 0.5042, 0.2737, 0.4171], ["Ta", "2i", 0.1319, 0.5724, 0.8544], ["Ta", "2i", 0.2612, 0.1383, 0.7197], ["V", "1a", 0, 0, 0]], "relaxed_in": "r²SCAN", "starting_structure": "a calculated one from the Alexandria database"}, "values": {"filled_shells": {"Ti 3d": {"electrons_per_atom": 2.9, "centre_eV": -1.31, "lower_mark_eV": -3.1, "upper_mark_eV": -0.2}, "Ta 5d": {"electrons_per_atom": 4.1, "centre_eV": -1.75, "lower_mark_eV": -3.6, "upper_mark_eV": -0.4}, "V 3d": {"electrons_per_atom": 3.9, "centre_eV": -1.36, "lower_mark_eV": -2.9, "upper_mark_eV": -0.3}}, "states_at_the_fermi_level_per_eV_per_atom": 1.15, "mean_states_per_eV_per_atom_in_ranges_from_the_fermi_level": {"−1.5 to 0 eV": 1.49, "−0.3 to 0 eV": 1.3, "0 to 0.3 eV": 1.16, "0 to 1.5 eV": 0.82}, "shares_at_the_fermi_level_percent": {"Ta 5d": 43, "Ti 3d": 30, "V 3d": 11, "the rest": 17}, "states_at_the_fermi_level_per_eV_per_atom_of_its_element": {"Ti 3d": 1.2, "Ta 5d": 0.86, "V 3d": 0.85}}, "ground_state": {"method": "r²SCAN", "program": "our DFT code", "energy_above_hull_meV_per_atom": 81, "magnetic_order": "antiferromagnetic"}, "notes_on_the_results": {"notes": ["Within 1.5 eV of the Fermi level the density of states, per eV and atom and averaged over about 0.1 eV, is highest (1.74) at −1.40 eV. It stays above half of that from −1.68 to +0.88 eV, which reaches beyond those 1.5 eV. Within 1.5 eV of the Fermi level it is lowest (0.34) at +1.20 eV."]}, "run_times": {"this_property": ["Our DFT code, r²SCAN single point with density of states (14 atoms, 252 k-points, 1,452-point k-mesh for the density of states, spin-polarised): 5.1 min on 16 vCPUs (Intel Xeon)."]}}